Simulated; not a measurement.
{"formula": "ZrPdPb", "space_group": "F-43m", "property": "lattice thermal conductivity", "of": {"temperature_K": 300}, "method": {"name": "the phonons' Boltzmann equation with three-phonon, four-phonon and isotope scattering, and wave-like tunnelling between branches, on forces from r²SCAN", "program": "The DFT code, phono3py 4.13 and FourPhonon 1.3, with our own scripts for the force constants", "known_error": "In our test of r²SCAN near 300 K on 44 crystals that are bonded in three dimensions, it lay typically 13% above single crystals' measured values and 50% above polycrystals', and one in ten was off by a factor of 2."}, "notes": ["The conductivity is a mean over directions, for the perfect lattice as it is at 0 K, whether or not that survives to this temperature.", "The force constants were fitted to the forces in 78 randomly displaced supercells, with Born charges found by perturbation theory with r²SCAN.", "The strongest bonds set the cubic forces' share, which says little of a loosely held atom.", "The carriers' medians are weighted by the heat that each mode carries, and that of the free path needn't be the product of the other two. These medians follow whichever modes still carry the heat, so more scattering can raise them.", "Branches are counted from the lowest at each wavevector.", "The phonons' mesh has 4,913 wavevectors, and a listed mode's share of the heat is that of all its equivalent wavevectors together. The modes nearest Γ also stand for the longer waves that the mesh misses, so their shares, and those of the lowest frequencies, depend on the mesh.", "The grains' walls are taken to scatter every phonon.", "The crystal is taken as perfectly ordered, and any mixing of its elements on one kind of site, as in a solid solution, would usually lower the conductivity, and greatly if their masses differ widely.", "Wavevectors q are in the reciprocal axes of the conventional cell.", "The vibrations are calculated without spin–orbit coupling, which can shift them with such heavy atoms.", "The remaining notes are on the crystal's structure and ground state.", "Without spin–orbit coupling, the gap in r²SCAN of a compound of Pb, Bi or Po can be far wider than the real one, as it is in PbTe and Bi₂Te₃."], "values": {"conductivity_W_per_m_K": 10, "isotopically_pure_conductivity_W_per_m_K": 10, "conductivity_in_100_nm_grains_W_per_m_K": 4.9, "frequency_below_which_heat_is_carried_in_100_nm_grains_cm-1": {"50%": 64, "90%": 140}, "percent_of_heat_by_the_lowest_three_branches_in_100_nm_grains": 87, "lattice_thermal_diffusivity_mm2_per_s": 5.6, "isochoric_heat_capacity_MJ_per_m3_K": 1.79, "heat_carriers": {"median_free_path_nm": 100, "median_speed_km_per_s": 2.1, "median_lifetime_ps": 34, "percent_of_heat_capacity_that_carries_half_the_heat": 1.1}, "frequency_below_which_heat_is_carried_cm-1": {"50%": 43, "90%": 88}, "percent_of_heat_by_frequency_cm-1": {"0 to 20": 10, "20 to 40": 34, "40 to 60": 20, "60 to 80": 23, "80 to 100": 6, "100 to 120": 0, "120 to 140": 1, "140 to 160": 2, "over 160": 3}, "percent_of_heat_by_branch": {"1": 27, "2": 29, "3": 37, "4": 1, "5": 1, "6": 4, "7 to 9": 1}, "modes_that_carry_the_most_heat": [{"branch": 3, "at": "q = (1/17, 1/17, 1/17)", "equivalent_wavevectors": 8, "frequency_cm-1": 23, "speed_km_per_s": 4.3, "lifetime_ps": 200, "percent_of_heat": 7.0}, {"branch": 3, "at": "q = (2/17, 0, 0)", "equivalent_wavevectors": 6, "frequency_cm-1": 26, "speed_km_per_s": 4.1, "lifetime_ps": 180, "percent_of_heat": 4.0}, {"branch": 3, "at": "q = (2/17, 2/17, 0)", "equivalent_wavevectors": 12, "frequency_cm-1": 37, "speed_km_per_s": 4.1, "lifetime_ps": 91, "percent_of_heat": 3.3}, {"branch": 3, "at": "q = (3/17, 1/17, 1/17)", "equivalent_wavevectors": 24, "frequency_cm-1": 43, "speed_km_per_s": 4.0, "lifetime_ps": 50, "percent_of_heat": 3.2}, {"branch": 1, "at": "q = (1/17, 1/17, 1/17)", "equivalent_wavevectors": 8, "frequency_cm-1": 12, "speed_km_per_s": 2.2, "lifetime_ps": 340, "percent_of_heat": 3.0}, {"branch": 2, "at": "q = (1/17, 1/17, 1/17)", "equivalent_wavevectors": 8, "frequency_cm-1": 12, "speed_km_per_s": 2.2, "lifetime_ps": 340, "percent_of_heat": 3.0}, {"branch": 1, "at": "q = (3/17, 1/17, 1/17)", "equivalent_wavevectors": 24, "frequency_cm-1": 22, "speed_km_per_s": 2.2, "lifetime_ps": 120, "percent_of_heat": 2.3}, {"branch": 3, "at": "q = (5/17, 3/17, 1/17)", "equivalent_wavevectors": 48, "frequency_cm-1": 72, "speed_km_per_s": 3.3, "lifetime_ps": 28, "percent_of_heat": 2.1}], "heat_capacity_weighted_anharmonic_linewidth_percent_of_frequency": 0.58, "cubic_forces_at_classical_thermal_displacements_percent_of_harmonic": 15, "four_phonon_percent_of_heat_carrying_phonons_scattering": 4, "tunnelling_percent_of_conductivity": 0}, "structure": {"cell": {"a": 6.439}, "sites": [["Zr", "4a", 0, 0, 0], ["Pd", "4c", 0.25, 0.25, 0.25], ["Pb", "4b", 0.5, 0.5, 0.5]], "relaxed_in": "r²SCAN", "starting_structure": "a calculated one, made by putting other elements into a structure from the Materials Project or the Crystallography Open Database and relaxing it with the learned potential PET-OMat"}, "ground_state": {"method": "r²SCAN", "program": "dft", "energy_above_hull_meV_per_atom": 0, "magnetic_order": "none"}, "notes_on_the_results": {"notes": ["The conductivity would be 5% higher without four-phonon scattering, and 3% lower in the relaxation-time approximation.", "Our own correction for the longest sound waves, which phono3py's mesh samples poorly, gives 10% of the conductivity.", "By the fitted force constants, the lowest optical mode at Γ is 146 cm⁻¹, with 48% of its kinetic energy on Pb, 35% on Zr and 18% on Pd; and the lowest mode of the waves that double the cell, at L, is 72 cm⁻¹, moving the atoms mostly across the wavevector, with 61% of its kinetic energy on Pb and 31% on Pd. A mode can be low because its atoms are heavy, so these shares needn't show which atom is held most loosely.", "A separate calculation of its harmonic spectrum, by frozen waves, found no imaginary mode at its own wavevectors."]}, "run_times": {"this_property": ["Drawing of randomly displaced supercells: 1 s on 4 vCPUs (Intel Xeon).", "r²SCAN single point, 82 runs: from 10 s (27 atoms, 36 k-points) to 2.0 min (30 atoms, 80 k-points) on 16 vCPUs, summing to 42 min.", "r²SCAN DFPT permittivity and Born charges with their ground state (3 atoms, 7×7×7 k-mesh, further k-points of its own for the field's response): 24 s on 4 vCPUs (Intel Xeon).", "phono3py and FourPhonon, phonon Boltzmann transport with three-phonon scattering and randomly sampled four-phonon processes, after a fit of force constants to given forces (3 atoms, 4,913 three-phonon q-points): 80 s on 16 vCPUs (AMD EPYC).", "Together these used 11 vCPU-hours."]}}